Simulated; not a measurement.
{"formula": "Ag2S3", "space_group": "Fdd2", "property": "Bader charges", "method": {"name": "r²SCAN+rVV10, with Bader's analysis of the density", "program": "our DFT code", "known_error": "In our tests on over 100 crystals, our DFT code's and VASP's mean charges of an element differed by 0.01 e in the median, and by about 0.3 e at most, in perchlorates, where our DFT code's match a calculation with all the electrons."}, "notes": ["Sites are numbered by element in the order of the structure's list, and are given only where an element's atoms differ by 0.05 e or more.", "A Bader charge is not an oxidation state: in a salt it's usually smaller, and in an alloy it also counts how the atoms share the space.", "Our own script averages the atoms' charges, and gives any maximum of the density on a bond between two like atoms of a non-metal or metalloid to those atoms.", "The remaining notes are on the crystal's structure and ground state.", "r²SCAN+rVV10 puts Cu's and Ag's filled d levels too high, so such a compound's gap is typically 0.6 to 1.1 eV too narrow, and can close."], "structure": {"cell": {"a": 12.162, "b": 16.744, "c": 4.385}, "sites": [["Ag", "16b", 0.049, 0.2071, 0], ["S", "8a", 0, 0, 0.3305], ["S", "16b", 0.1077, 0.0624, 0.0461]], "relaxed_in": "r²SCAN+rVV10", "starting_structure": "a calculated one from the Alexandria database"}, "values": {"mean_charges_e": {"Ag": 0.41, "S": -0.27}, "charges_of_unlike_sites_e": {"S1": -0.05, "S2": -0.38}, "mean_basin_volumes_Å3": {"Ag": 21.1, "S": 23.1}}, "ground_state": {"method": "r²SCAN+rVV10", "program": "our DFT code", "energy_above_hull_meV_per_atom": 113, "magnetic_order": "none"}, "run_times": {"this_property": ["Our DFT code, r²SCAN+rVV10 single point with Bader charges (10 atoms, 180 k-points): 24 s on 4 vCPUs (AMD EPYC)."]}}